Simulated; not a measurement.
{"formula": "KF", "space_group": "Fm-3m", "property": "the electronic and static permittivities, Born charges and optical vibrations at Γ", "method": {"name": "the dielectric response, starting from the crystal as relaxed in HSE06+D3", "program": "our DFT code", "run_in": "HSE06+D3", "as_run": ["Our DFT code calculated the response to a field and the vibrations at Γ by perturbation theory in HSE06+D3, for the relaxed crystal."], "by_quantity": ["birefringence: HSE06+D3, of the electrons alone, at long wavelengths; in size", "refractive index: HSE06+D3, of the electrons alone, at long wavelengths"], "in_general": "Perturbation theory gives the electronic permittivity and, except in most magnets, the Born charges. Where it can't take the ground state's functional, another stands in. Harmonic vibrations give the ions' part. Against measurements, r²SCAN's electronic permittivity was typically 5% off (HSE06's 2%), at worst 31% high or 66% low, and the top frequency 3%. Across 120 crystals, r²SCAN's static permittivity was typically 4% off below 20, and 21% above. Our DFT code gives the electrons' response and force constants. A repeat uses VASP. Our own scripts take slopes where runs give only forces or Berry phases, impose symmetry and sum rules, find the modes, and apply Gonze and Lee's formulas."}, "notes": ["Our DFT code calculated the response to a field and the vibrations at Γ by perturbation theory in HSE06+D3, for the relaxed crystal."], "structure": {"cell": {"a": 5.267}, "sites": [["K", "4a", 0, 0, 0], ["F", "4b", 0.5, 0.5, 0.5]], "relaxed_in": "HSE06+D3", "starting_structure": "a measured one from the Crystallography Open Database"}, "values": {"electronic_permittivity": 1.91, "static_permittivity": 5.2, "refractive_index": 1.38, "birefringence": 0, "lowest_optical_vibration_at_Γ_in_cm⁻¹": 202, "highest_vibration_at_Γ_without_the_longitudinal_shift_in_cm⁻¹": 202, "highest_vibration_at_Γ_with_the_longitudinal_shift_in_cm⁻¹": 335}, "notes_on_the_results": {"notes": ["Electronic permittivity ε∞, with the ions held: 1.91. Well below the gap and above the vibrations, the mean gives a refractive index of 1.380.", "Born charges in e, as means over directions: K +1.14, F −1.14.", "Static permittivity, with the ions free and the cell held: 5.25. The ions' part comes from the vibration at 202 cm⁻¹, whose kinetic energy is 67% F and 33% K.", "Optical vibrations at Γ, without the longitudinal shift, in cm⁻¹: 202* (×3). Those marked * are infrared-active. With the field that a long polar wave brings, the highest frequency in any direction is 335 cm⁻¹."]}, "run_times": {"this_calculation": ["Our DFT code, HSE06+D3 DFPT Γ-point phonons with their ground state (2 atoms, 6×6×6 k-mesh): 27 s on 16 vCPUs (Intel Xeon).", "Our DFT code, HSE06 single point (2 atoms, 4×4×4 k-mesh): 2 s on 16 vCPUs (Intel Xeon).", "Our DFT code, HSE06 DFPT permittivity and Born charges with their ground state (2 atoms, 4×4×4 k-mesh): 3 s on 16 vCPUs (Intel Xeon).", "Together these used 8.5 vCPU-minutes."]}}